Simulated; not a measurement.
{"formula": "CoAlOsO6", "space_group": "P-31c", "property": "Mössbauer parameters", "of": {"nucleus": "189Os"}, "method": {"name": "r²SCAN", "program": "dft", "known_error": "These runs use the DFT code's usual PAW data, as the ground state did."}, "notes": ["The parameters are for atoms at rest. Velocities are for the γ ray of 36.2 keV. They are calculated without the U, on the structure and in the magnetic order that r²SCAN+U gave. The coupling is eQVzz, for the ground level's tabulated quadrupole moment Q of +860 mb (Stone, IAEA, INDC(NDS)-0833, 2021).", "The hyperfine field rests on the calculated magnetic order, leaves out its orbital and dipolar parts, which can be as large, and isn't given as a value. It has hardly been tested at this nucleus, and may be several times off.", "The isomer shift is against a source of ¹⁸⁹Ir, from the density at the nucleus by a straight line that is fitted to the measured shifts of 5 sites. So few sites, none of them in an alloy, make the known error itself unsure, and three of them are complex ions, which we calculated in salts of our own choice. We haven't compared this nucleus's calculated couplings with measured ones.", "Spin–orbit coupling is left out, which can move the gradients at and beside Os. In our tests it moved some heavy elements' by next to nothing, and Bi's in Bi₂Se₃ by over half.", "The gradients are those of the magnetic state, whose order, uneven filling of the orbitals or slight distortion can give a site a gradient or an asymmetry that the structure's symmetry forbids.", "The gradient at Os depends on how its open d shell is filled, which spin–orbit coupling, left out here, can change. In our tests on four salts of Fe with nearly degenerate d orbitals, the splittings were mostly 1.6 to 3 times too large.", "The remaining notes are on the crystal's structure and ground state.", "The magnetic orders were compared without spin–orbit coupling, which is strong on Os, and can change which is lowest.", "r²SCAN+U can choose the wrong magnetic order, or give one to a crystal that really has none."], "caution": "The crystal's structure or ground state is in some doubt; see the notes after the results.", "structure": {"cell": {"a": 4.907, "c": 8.72}, "sites": [["Co", "2b", 0, 0, 0], ["Al", "2c", "1/3", "2/3", 0.25], ["Os", "2d", "2/3", "1/3", 0.25], ["O", "12i", -0.0001, 0.3535, 0.1334]], "relaxed_in": "r²SCAN+U (U = 2.3 eV on Co)", "starting_structure": "a calculated one from the Alexandria database"}, "values": {"sites": {"Os": {"isomer_shift_mm_per_s": -1.48, "quadrupole_coupling_mm_per_s": 10.15, "Vzz_1e21_V_per_m2": 14.3, "asymmetry": 0, "Vzz_axis": "along c", "contact_hyperfine_field_T": null}}}, "ground_state": {"method": "r²SCAN+U", "program": "dft", "energy_above_hull_meV_per_atom": 97, "magnetic_order": "ferrimagnetic"}, "notes_on_the_results": {"notes": ["At Os the calculation gives a contact hyperfine field of +47.7 T, counted as positive along the crystal's net spin moment.", "By Löwdin's projections in the DFT code, Os's d orbitals hold 5.53 electrons, and dxy + dx²−y² − (dxz + dyz)/2 − dz² is +0.03, with z along the axis of Vzz. These counts move charge from anions to cations, so they compare only between sites with like neighbours, and to about 0.03 electron. A positive imbalance makes Vzz more positive, but uneven p orbitals, which aren't counted, often outweigh it.", "The remaining notes are on the crystal's structure and ground state.", "The electrons with a U may settle in several states, and this is the lowest that a search found in this cell.", "The crystal comes out as a metal with its U, which suits insulators: a U favours moments, and an order of charges or orbitals that would open a gap can be missed."]}, "run_times": {"this_property": ["r²SCAN single point with electric field gradients (18 atoms, 1,296 k-points, spin-polarised): 74 s on 16 vCPUs (Intel Xeon).", "r²SCAN single point with electric field gradients on a coarser k-mesh as a check (18 atoms, 600 k-points, spin-polarised): 1.9 min on 4 vCPUs (Intel Xeon).", "r²SCAN single point (18 atoms, 75 k-points, spin-polarised): 31 s on 4 vCPUs (Intel Xeon).", "r²SCAN single point, 2 runs (18 atoms, 320 k-points, spin-polarised): 19 to 24 s each on 16 vCPUs (Intel Xeon).", "Together these used 41 vCPU-minutes."]}}